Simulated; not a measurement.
{"formula": "LaB", "space_group": "Cmcm", "property": "relaxed structure and formation energy", "method": {"name": "r²SCAN+rVV10", "program": "dft", "known_error": "On layered crystals in our tests, it missed measured formation enthalpies by 0.08 eV per atom and volumes by 1.9% on average. Its competing phases and elements may have used any of our builds. Put on one zero, their energies agreed within 0.13 meV per atom in nine of ten, but about one magnetic run in fifty ended in another state."}, "notes": ["The states at the Fermi level are averaged over about 0.1 eV."], "values": {"formation_energy_eV_per_atom": -0.365, "cohesive_energy_eV_per_atom": 5.63, "band_gap_eV": 0.0, "states_at_fermi_level_per_eV_per_atom": 0.7, "unenhanced_sommerfeld_coefficient_mJ_per_K2_per_mol_of_atoms": 1.65, "density_g_per_cm3": 5.62, "volume_Å3_per_atom": 22.12, "magnetic_order": "antiferromagnetic", "kind_of_order_is_decided_in_this_method": true, "net_moment_μB_per_formula_unit": 0.0, "dimensions_of_bonding": 2, "is_polar": false, "nearest_neighbours_Å": {"B–B": 1.68, "La–B": 2.78}, "neighbours": {"La": "6 B (2 at 2.78 and 4 at 2.91 Å) and 6 La (2 at 3.20, 2 at 3.78 and 2 at 3.90 Å)", "B": "2 B at 1.68 Å (145° apart) and 6 La (2 at 2.78 and 4 at 2.91 Å)"}, "energy_above_hull_meV_per_atom": null}, "structure": {"cell": {"a": 3.782, "b": 14.642, "c": 3.196}, "sites": [["La", "4c", 0, 0.1216, 0.25], ["B", "4c", 0, 0.4828, 0.25]], "relaxed_in": "r²SCAN+rVV10", "before_relaxation": {"source": "a calculated one from the Alexandria database", "space_group": "Cmcm", "cell": {"a": 3.769, "b": 14.66, "c": 3.232}, "sites": [["La", "4c", 0, 0.1194, 0.25], ["B", "4c", 0, 0.4829, 0.25]]}}, "notes_on_the_results": {"notes": ["A learned potential took the first steps in at least one of the crystal's relaxations, and DFT finished the one that gave this structure. No distortion of lower symmetry was looked for, except any that an order of spins or orbitals brings, so the crystal may be unstable against one.", "The energy above the hull has no value, since the competing phases weren't searched for spins that no one atom holds, which could lower them too. Nor were the elements, so the formation energy may be too low.", "The strongest bonds, judged by their lengths, form layers, and the shortest contact between those is La–La at 4.50 Å.", "The formation energy is relative to double hcp La and α-rhombohedral B.", "The spin density's absolute value adds up to 0.29 μB per formula unit, and the moments within atomic spheres, without their signs, to 0.02. Before it's relaxed, this state lies 4.9 meV per atom below the one without spin, and 4.8 on a finer k-mesh. Another pattern of the spins is too close in energy to rank, so the pattern is in doubt, and with it the bands near the Fermi level. DFT often gives a metal weak moments that the real one lacks, so this one's may not be real."]}, "run_times": {"relaxation_and_ground_state": ["The learned potential PET-MAD, first guess at the structure, which DFT may not use (4 atoms): 9 s on 4 vCPUs (AMD EPYC).", "r²SCAN+rVV10 single point, 9 runs: from 7 s (4 atoms, 360 k-points, light settings) to 23 s (8 atoms, 180 k-points, spin-polarised, light settings) on 4 vCPUs (AMD EPYC), summing to 2.0 min.", "r²SCAN+rVV10 single point, 4 runs (8 atoms, spin-polarised): from 7 s (192 k-points, light settings) to 27 s (1,188 k-points) on 16 vCPUs (AMD EPYC), summing to 65 s.", "r²SCAN+rVV10 relaxation, 7 runs (spin-polarised): from 18 s (8 atoms, 216 k-points, 5 steps) to 56 s (8 atoms, 1,188 k-points, 4 steps) on 16 vCPUs (AMD EPYC), summing to 3.5 min.", "r²SCAN+rVV10 relaxation, 2 runs (4 atoms, 168 k-points, spin-polarised, 4 steps): 26 to 32 s each on 4 vCPUs (AMD EPYC).", "r²SCAN+rVV10 single point, 23 runs: from 5 s (4 atoms, 256 k-points, spin-polarised, light settings) to 5.7 min (8 atoms, 1,296 k-points, spin-polarised) on 4 vCPUs (Intel Xeon), summing to 33 min.", "r²SCAN+rVV10 single point (8 atoms, 1,296 k-points, spin-polarised): 92 s on 16 vCPUs (Intel Xeon).", "r²SCAN+rVV10 single point, 2 runs (8 atoms, 1,296 k-points, spin-polarised): 18 to 25 min each on 4 vCPUs (Intel Xeon).", "r²SCAN+rVV10 relaxation (8 atoms, 216 k-points, spin-polarised, 5 steps): 43 s on 4 vCPUs (Intel Xeon).", "r²SCAN+rVV10 single point with band energies (8 atoms, 1,296 k-points, bands at 254 k-points, spin-polarised): 2.3 min on 4 vCPUs (Intel Xeon).", "Together these used 7.1 vCPU-hours."]}}